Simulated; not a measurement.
{"formula": "V3MoO6", "space_group": "R3", "property": "magnetic ground state among collinear orders", "method": {"name": "r²SCAN+U (U = 1 eV on V and 2.7 eV on Mo)", "program": "our DFT code", "known_error": "On oxides and halides with a U in our tests, it told rightly whether a magnet has a net moment or is an antiferromagnet in 158 of 184, missed measured ordered moments by 0.3 μB on average, and gave an order to 10 of 11 that really have none."}, "notes": ["The moments are spins alone, and a site's is that within a sphere whose radius is about 0.4 of its atom's shortest bond. That holds only a third to three quarters of a 4d or 5d ion's spin.", "A label such as V1 counts that element's sites, in the structure's order.", "The gap in r²SCAN+U may be too narrow, but a U on Mo or W can also open a gap in a crystal that is really a metal.", "In r²SCAN+U, our DFT code puts Mo₂O₃, of which our lists have no measured sample, 0.2 eV per Mo below a mixture of Mo and MoO₂, while VASP, whose U acts on differently defined d orbitals, puts it 0.1 above. So the energy of a reaction in which trivalent Mo changes its valence is unsure by a few tenths of an eV per Mo, which can bear on the energy above the hull."], "caution": "Some of these results are doubtful; see the notes after them.", "values": {"magnetic_order": "antiferromagnetic", "kind_of_order_is_decided_in_this_method": true, "net_moment_μB_per_formula_unit": 0.0, "site_moments_μB": {"V1": [1.5, -1.5], "V2": [1.51, -1.51], "V3": [1.46, -1.46], "Mo": [1.61, -1.61]}, "list_of_orders": [{"order": "the ground state's order (spins opposed in none of the Mo–V3 pairs at 2.81 Å, all of the V1–V2 pairs at 2.83 Å, all of the V2–V3 pairs at 3.01 Å, all of the V1–V3 pairs at 3.77 Å, half of the Mo–V2 pairs at 3.78 Å and none of the V1–V3 pairs at 3.79 Å)", "energy_meV_per_magnetic_atom": -56}, {"order": "Mo opposed to V (spins opposed in all of the Mo–V3 pairs at 2.81 Å, none of the V1–V2 pairs at 2.83 Å, none of the V2–V3 pairs at 3.01 Å, none of the V1–V3 pairs at 3.77 Å, all of the Mo–V2 pairs at 3.78 Å and none of the V1–V3 pairs at 3.79 Å)", "energy_meV_per_magnetic_atom": -50}, {"order": "spins opposed in all of the Mo–V3 pairs at 2.81 Å, all of the V1–V2 pairs at 2.83 Å, none of the V2–V3 pairs at 3.01 Å, none of the V1–V3 pairs at 3.77 Å, half of the Mo–V2 pairs at 3.78 Å and all of the V1–V3 pairs at 3.79 Å", "energy_meV_per_magnetic_atom": -50}, {"order": "parallel spins", "energy_meV_per_magnetic_atom": 0}]}, "structure": {"cell": {"a": 5.098, "c": 14.123}, "sites": [["V", "3a", 0, 0, 0], ["V", "3a", 0, 0, 0.1992], ["V", "3a", 0, 0, 0.5005], ["Mo", "3a", 0, 0, 0.6973], ["O", "9b", 0.0048, 0.687, 0.5975], ["O", "9b", 0.0143, 0.3066, 0.1011]], "relaxed_in": "r²SCAN+U (U = 1 eV on V and 2.7 eV on Mo)", "starting_structure": "a calculated one from the Materials Project"}, "ground_state": {"method": "r²SCAN+U", "program": "our DFT code", "energy_above_hull_meV_per_atom": 13}, "notes_on_the_results": {"notes": ["By their coarse meshes of k-points, the list's energies can be several meV off.", "Spins are parallel out to 2.78 Å, and opposed in all of the V1–V2 pairs at 2.81 Å and in all of the Mo–V1 pairs at 2.98 Å.", "This is the lowest state found from 33 collinear starts. The list's distances and energies, per V or Mo atom, are from rougher runs with fewer k-points, on the structure relaxed from parallel spins. With the two compared states relaxed and with the full k-points, this state lies 64 meV per V or Mo atom below parallel spins. The list leaves out further states, from −42 up.", "The electrons with a U may settle in several states, and this is the lowest that a search found in this cell."]}}